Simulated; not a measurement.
{"formula": "BaGe3Se4", "space_group": "Pm", "property": "band gap under pressure", "method": {"name": "r²SCAN+rVV10, from cells of slightly less and more volume with the shape and atoms relaxed, at 0 K", "program": "dft", "known_error": "In our tests of r²SCAN on nine mostly stiff crystals without moments, the gap's dE/d ln V was on average 1.0 eV from the measured one and its dE/dP 7 meV per GPa, though a soft crystal's error per GPa can be many times that."}, "caution": "Some of these results are doubtful; see the notes after them.", "values": {"gap_slope_with_pressure_meV_per_GPa": -24.2, "gap_slope_with_log_volume_eV": 0.8, "least_direct_gap_slope_with_log_volume_eV": 0.8, "hydrostatic_bulk_modulus_GPa": 33.1}, "structure": {"cell": {"a": 4.53, "b": 4.014, "c": 11.561, "beta": 89.14}, "sites": [["Ba", "1a", 0, 0, 0], ["Ge", "1a", 0.2051, 0, 0.4902], ["Ge", "1b", 0.5513, 0.5, 0.2983], ["Ge", "1b", 0.8157, 0.5, 0.7665], ["Se", "1a", 0.4659, 0, 0.7715], ["Se", "1a", 0.9234, 0, 0.2956], ["Se", "1b", 0.4973, 0.5, 0.0871], ["Se", "1b", 0.874, 0.5, 0.5562]], "relaxed_in": "r²SCAN+rVV10", "starting_structure": "a calculated one from the Open Quantum Materials Database"}, "ground_state": {"method": "r²SCAN+rVV10", "program": "dft", "energy_above_hull_meV_per_atom": 107, "band_gap_eV": 0.76, "magnetic_order": "none"}, "notes_on_the_results": {"notes": ["With 2% less and more volume (steps of 0.02 in ln V), and the shape and atoms relaxed, the pressure changes by +0.70 and −0.63 GPa, which is a bulk modulus of 33.1 GPa. Each 1% of volume changes a by 0.45%, b by 0.22% and c by 0.33%, and the angles too.", "The r²SCAN+rVV10 gap changes by −16 meV when squeezed and by +16 meV when stretched, so dE/d ln V is 0.80 eV and dE/dP is −24.2 meV per GPa.", "The gap stays direct, so the least direct gap has nearly the same slope.", "A slope of under 1 eV in the volume is within the method's error, so even its sign is unsure.", "The remaining notes are on the crystal's structure and ground state.", "At its size, the gap in r²SCAN+rVV10 is typically 20 to 40% too narrow, by our tests, and can be under half the real one."]}, "run_times": {"this_property": ["r²SCAN+rVV10 relaxation in a fixed cell, 7 runs (8 atoms, 192 k-points): from 11 s (1 step) to 34 s (7 steps) on 16 vCPUs (AMD EPYC), summing to 3.0 min.", "r²SCAN+rVV10 single point with band energies (8 atoms, 100 k-points, bands at 57 k-points): 19 s on 4 vCPUs (AMD EPYC).", "r²SCAN+rVV10 single point with band energies, 2 runs (8 atoms, 100 k-points, bands at 57 k-points): 10 to 12 s each on 16 vCPUs (AMD EPYC).", "Together these used 54 vCPU-minutes."]}}